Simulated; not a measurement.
{"formula": "Ba3ZrV2O9", "space_group": "C2", "property": "magnetic ground state among collinear orders", "method": {"name": "r²SCAN+U (U = 1 eV on V)", "program": "dft", "known_error": "On oxides and halides with a U in our tests, it told rightly whether a magnet has a net moment or is an antiferromagnet in 158 of 184, missed measured ordered moments by 0.3 μB on average, and gave an order to 10 of 11 that really have none. Its competing phases and elements may have used any of our builds. Put on one zero, their energies agreed within 0.13 meV per atom in nine of ten, but about one magnetic run in fifty ended in another state."}, "notes": ["The moments are spins alone, and a site's is that within a sphere whose radius is about 0.4 of its atom's shortest bond.", "A label such as O5 counts that element's sites, in the structure's order.", "A U can give moments to a compound with one d electron that really has none, as it does the metal SrVO₃, and VO₂, whose ions really pair.", "With a U, an order of the d orbitals can distort a crystal far more than it really does."], "caution": "Some of these results are doubtful; see the notes after them.", "structure": {"cell": {"a": 9.952, "b": 5.704, "c": 7.016, "beta": 90.56}, "sites": [["Ba", "2a", 0, 0, 0], ["Ba", "4c", 0.1667, 0.4995, 0.3278], ["Zr", "2b", 0, 0.9982, 0.5], ["V", "4c", 0.1635, 0.4904, 0.8353], ["O", "2a", 0, 0.507, 0], ["O", "4c", 0.0841, 0.2593, 0.6739], ["O", "4c", 0.089, 0.7409, 0.6792], ["O", "4c", 0.1715, 0, 0.3305], ["O", "4c", 0.2459, 0.2852, 0.9919]], "relaxed_in": "r²SCAN+U (U = 1 eV on V)", "starting_structure": "a calculated one from the Alexandria database"}, "values": {"magnetic_order": "antiferromagnetic", "kind_of_order_is_decided_in_this_method": true, "net_moment_μB_per_formula_unit": 0.0, "site_moments_μB": {"V": [0.75, -0.75], "O5": [0.05, -0.05]}, "list_of_orders": [{"order": "the ground state's order (spins opposed in none of the V–V pairs at 4.01 Å, all at 4.05 Å, 1/3 at 5.70 Å and all at 5.74 Å)", "energy_meV_per_magnetic_atom": -2.6}, {"order": "spins opposed in all of the V–V pairs at 4.01 Å, none at 4.05 Å, 1/3 at 5.70 Å and all at 5.74 Å", "energy_meV_per_magnetic_atom": -2.1}, {"order": "spins opposed in none of the V–V pairs at 4.01 Å, all at 4.05 Å, none at 5.70 Å and all at 5.74 Å", "energy_meV_per_magnetic_atom": -1.1}, {"order": "spins opposed in none of the V–V pairs at 4.01 Å, half at 4.05 Å, 2/3 at 5.70 Å and half at 5.74 Å", "energy_meV_per_magnetic_atom": -0.9}, {"order": "parallel spins", "energy_meV_per_magnetic_atom": 0}, {"order": "spins opposed in all of the V–V pairs at 4.01 Å, all at 4.05 Å, none at 5.70 Å and none at 5.74 Å", "energy_meV_per_magnetic_atom": 12.3}]}, "ground_state": {"method": "r²SCAN+U", "program": "dft", "energy_above_hull_meV_per_atom": 45}, "notes_on_the_results": {"notes": ["By their coarse meshes of k-points, the list's energies can be several meV off.", "The crystal's relaxation began in space group P-3m1 with 15 atoms in the primitive cell, and didn't keep that symmetry.", "The lowest calculated mixture of competing phases rests on the fitted energy of V, with which that metal's compounds are usually off by 0.1 eV for each of its atoms, and seldom by over 0.3. Alloys and other metal-rich compounds of V are left out in r²SCAN+U, and one of them might lower the mixture.", "Spins are parallel out to 4.01 Å, and opposed in all of the V–V pairs at 4.05 Å and in 1/3 at 5.70 Å. The pairs that O bridges at over 140° are V–O–V at 4.01 Å (175°), all parallel; and V–O–V at 4.05 Å (172°), all opposed.", "This is the lowest state found from 11 collinear starts. The list's distances and energies, per V, are from rougher runs with fewer k-points, on the structure relaxed from parallel spins. With the full k-points, and relaxed only where that promised a gain, this state lies 2.6 meV per V below parallel spins. Relaxing this order promised next to no gain, so its structure is the one to which the parallel start relaxed. The list leaves out further states, from −0.8 up.", "The electrons with a U may settle in several states, and this is the lowest that a search found in this cell. The orbitals with a U have less symmetry than the starting structure, and the atoms were free to follow. A run that starts from free atoms' orbitals, with high parallel spins, ends instead in a metal. That lies 9 meV per atom above the lowest state that a search of the orbitals finds, with both on a starting guess that a learned potential had relaxed and DFT hadn't."]}}